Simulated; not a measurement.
{"formula": "La4Pd3Ga", "space_group": "Pmm2", "property": "Bader charges", "method": {"name": "r²SCAN, with Bader's analysis of the density", "program": "our DFT code", "known_error": "In our tests on over 100 crystals, our DFT code's and VASP's mean charges of an element differed by 0.01 e in the median, and by about 0.3 e at most, in perchlorates, where our DFT code's match a calculation with all the electrons."}, "notes": ["Sites are numbered by element in the order of the structure's list, and are given only where an element's atoms differ by 0.05 e or more.", "A Bader charge is not an oxidation state: in a salt it's usually smaller, and in an alloy it also counts how the atoms share the space.", "Our own script averages the atoms' charges, and gives any maximum of the density on a bond between two like atoms of a non-metal or metalloid to those atoms.", "Electrons between the atoms, as in an electride, count as an atom's unless the density has a maximum there."], "values": {"mean_charges_e": {"La": 1.34, "Pd": -1.41, "Ga": -1.13}, "charges_of_unlike_sites_e": {"La1": 1.29, "La2": 1.34, "La3": 1.36, "La4": 1.36, "Pd1": -1.39, "Pd2": -1.38, "Pd3": -1.44}, "mean_basin_volumes_Å3": {"La": 24.4, "Pd": 28.3, "Ga": 27.4}}, "structure": {"cell": {"a": 4.011, "b": 4.617, "c": 11.354}, "sites": [["La", "1a", 0, 0, 0], ["La", "1b", 0, 0.5, 0.2822], ["La", "1c", 0.5, 0, 0.5081], ["La", "1d", 0.5, 0.5, 0.7692], ["Pd", "1a", 0, 0, 0.7223], ["Pd", "1b", 0, 0.5, 0.553], ["Pd", "1c", 0.5, 0, 0.2163], ["Ga", "1d", 0.5, 0.5, 0.0647]], "relaxed_in": "r²SCAN", "starting_structure": "a calculated one from the Alexandria database"}, "ground_state": {"method": "r²SCAN", "program": "our DFT code", "energy_above_hull_meV_per_atom": 26, "magnetic_order": "none"}, "run_times": {"this_property": ["Our DFT code, r²SCAN single point with Bader charges (8 atoms, 432 k-points): 52 s on 4 vCPUs (AMD EPYC)."]}}